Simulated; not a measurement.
{"formula": "Cs4NaMn3Br12", "space_group": "Im-3m", "property": "magnetocrystalline anisotropy and orbital moments", "method": {"name": "r²SCAN with spin–orbit coupling, by second variation with a local stand-in for r²SCAN's exchange–correlation kernel in the spins' response", "program": "dft", "known_error": "On 20 ferromagnetic metals in our tests, given their measured structures and orders, it had the measured easy direction for 15 and the anisotropy constant within a factor of two for 10, but another order can reverse its sign."}, "notes": ["The finest k-mesh has 64 points, with 330 empty bands and a smearing of 0.1 eV.", "By its cubic symmetry the crystal has no anisotropy of second order.", "An element's sites are numbered as they come in the structure.", "The remaining notes are on the crystal's structure and ground state.", "r²SCAN+U+rVV10 can choose the wrong magnetic order, or give one to a crystal that really has none."], "caution": "The crystal's structure or ground state is in some doubt; see the notes after the results.", "values": {"anisotropy_constant_MJ_per_m3": null}, "structure": {"cell": {"a": 10.789}, "sites": [["Cs", "8c", 0.25, 0.25, 0.25], ["Na", "2a", 0, 0, 0], ["Mn", "6b", 0, 0.5, 0.5], ["Br", "12d", 0.25, 0, 0.5], ["Br", "12e", 0.2639, 0, 0]], "relaxed_in": "r²SCAN+U+rVV10 (U = 1.7 eV on Mn)", "starting_structure": "a calculated one from the Alexandria database"}, "ground_state": {"method": "r²SCAN+U+rVV10", "program": "dft", "energy_above_hull_meV_per_atom": 18, "magnetic_order": "ferromagnetic"}, "notes_on_the_results": {"notes": ["None of the figures below is given as a value, since it is an oxide or a halide that comes out as a metal, which is often false and then spoils the anisotropy.", "Spin–orbit coupling is added to the collinear state by second variation. In r²SCAN the spin moments within atomic spheres are Mn 4.29 μB. This calculation leaves out the U, so its moments and gap differ from the ground state's. The net spin moment gives μ₀M = 0.26 T.", "Orbital moments within atomic spheres, in second variation, with the spins along a, and positive where parallel to the atom's spin: Mn 0.013; Br1 −0.003 μB.", "The remaining notes are on the crystal's structure and ground state.", "The ground state's Fermi level lies about 0.2 eV below a gap of about 3.0 eV, with 1 hole between them for every 20 atoms. A functional without exact exchange, or a high symmetry, can spread out a carrier that the real crystal traps.", "The crystal comes out as a metal with its U, which suits insulators: a U favours moments, and an order of charges or orbitals that would open a gap can be missed."]}, "run_times": {"this_property": ["r²SCAN single point with force-theorem magnetic anisotropy (20 atoms, 4×4×4 k-mesh, spin-polarised): 78 s on 16 vCPUs (Intel Xeon)."]}}